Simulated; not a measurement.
{"formula": "Sr3Fe3NbSi2O14", "space_group": "P321", "property": "infrared spectrum", "method": {"name": "r²SCAN+U (U = 2.5 eV on Fe), from the harmonic vibrations at Γ and the Born charges, with those charges from Berry phases, and with the electronic permittivity in HSE06", "program": "dft", "known_error": "In our tests of r²SCAN on 200 measured infrared and Raman lines of 41 crystals, half of the frequencies were within 1.6% and nine in ten within 7%, soft ones worst, but no intensity was compared with a measurement; none of those tests was on a magnet."}, "notes": ["By symmetry, the optical modes are 10A1, seen in Raman spectra alone; 12A2, seen in infrared spectra alone; and 22E, seen in both Raman and infrared spectra.", "The magnetic order has less symmetry than the atoms, and the modes are averaged over its domains, so any splitting that it causes is left out.", "The lines are at their harmonic, transverse frequencies. Stability away from Γ wasn't calculated. Intensities are areas, averaged over directions and for a mole of the formula as it's written. A relative one has the largest as 100, and is null where symmetry forbids the line. Brackets give the direction of the field that is absorbed. Only the main shares of the kinetic energy are given. A line with no motion named may still stretch bonds.", "The remaining notes are on the crystal's structure and ground state.", "In our tests on oxides, the gap in r²SCAN with a U missed measured ones by 0.5 eV on average, and was about as often too wide as too narrow.", "r²SCAN+U can choose the wrong magnetic order, or give one to a crystal that really has none."], "caution": "Some of these results are doubtful; see the notes after them.", "structure": {"cell": {"a": 8.321, "c": 5.141}, "sites": [["Sr", "3e", 0.4302, 0, 0], ["Fe", "3f", 0.7519, 0, 0.5], ["Nb", "1a", 0, 0, 0], ["Si", "2d", "1/3", "2/3", 0.4605], ["O", "2d", "1/3", "2/3", 0.7718], ["O", "6g", 0.0842, 0.2188, 0.7689], ["O", "6g", 0.1669, 0.6923, 0.3289]], "relaxed_in": "r²SCAN+U (U = 2.5 eV on Fe)", "starting_structure": "a calculated one from the Materials Cloud three-dimensional crystals database, as copied in the data set Massive Atomic Diversity"}, "values": {"infrared_active_lines": 34, "strongest_line_cm-1": 845, "its_intensity_km_per_mol": 2781, "total_intensity_km_per_mol": 20452, "highest_polar_longitudinal_frequency_cm-1": 1016, "lines": [{"frequency_cm-1": 43, "symmetry": "A2 (∥ c)", "relative_intensity": 16, "raman_active": false, "kinetic_energy": "O 78%, Sr 18%"}, {"frequency_cm-1": 75, "symmetry": "A2 (∥ c)", "relative_intensity": 0, "raman_active": false, "kinetic_energy": "O 73%"}, {"frequency_cm-1": 85, "symmetry": "E (⊥ c)", "relative_intensity": 6, "raman_active": true, "kinetic_energy": "Sr 52%, O 26%, Fe 18%"}, {"frequency_cm-1": 95, "symmetry": "E (⊥ c)", "relative_intensity": 1, "raman_active": true, "kinetic_energy": "Sr 34%, Fe 29%, O 23%"}, {"frequency_cm-1": 115, "symmetry": "E (⊥ c)", "relative_intensity": 3, "raman_active": true, "kinetic_energy": "Sr 64%, O 19%"}, {"frequency_cm-1": 123, "symmetry": "A1", "relative_intensity": null, "raman_active": true, "kinetic_energy": "Sr 74%"}, {"frequency_cm-1": 125, "symmetry": "A2 (∥ c)", "relative_intensity": 1, "raman_active": false, "kinetic_energy": "Sr 74%"}, {"frequency_cm-1": 136, "symmetry": "E (⊥ c)", "relative_intensity": 1, "raman_active": true, "kinetic_energy": "O 33%, Sr 25%, Fe 24%"}, {"frequency_cm-1": 143, "symmetry": "A2 (∥ c)", "relative_intensity": 6, "raman_active": false, "kinetic_energy": "Sr 39%, Nb 24%, Fe 20%"}, {"frequency_cm-1": 151, "symmetry": "E (⊥ c)", "relative_intensity": 12, "raman_active": true, "kinetic_energy": "Sr 43%, O 41%"}, {"frequency_cm-1": 181, "symmetry": "A1", "relative_intensity": null, "raman_active": true, "kinetic_energy": "O 50%, Fe 23%, Sr 21%"}, {"frequency_cm-1": 181, "symmetry": "E (⊥ c)", "relative_intensity": 30, "raman_active": true, "kinetic_energy": "O 65%"}, {"frequency_cm-1": 190, "symmetry": "E (⊥ c)", "relative_intensity": 0, "raman_active": true, "kinetic_energy": "O 52%, Sr 27%"}, {"frequency_cm-1": 191, "symmetry": "A1", "relative_intensity": null, "raman_active": true, "kinetic_energy": "O 73%, Si 15%"}, {"frequency_cm-1": 231, "symmetry": "A1", "relative_intensity": null, "raman_active": true, "kinetic_energy": "O 85%"}, {"frequency_cm-1": 233, "symmetry": "E (⊥ c)", "relative_intensity": 2, "raman_active": true, "kinetic_energy": "Fe 64%, O 31%"}, {"frequency_cm-1": 246, "symmetry": "A2 (∥ c)", "relative_intensity": 1, "raman_active": false, "kinetic_energy": "Fe 59%, O 24%"}, {"frequency_cm-1": 252, "symmetry": "E (⊥ c)", "relative_intensity": 3, "raman_active": true, "kinetic_energy": "O 75%, Fe 24%"}, {"frequency_cm-1": 253, "symmetry": "A2 (∥ c)", "relative_intensity": 29, "raman_active": false, "kinetic_energy": "O 57%, Si 18%, Sr 18%"}, {"frequency_cm-1": 281, "symmetry": "E (⊥ c)", "relative_intensity": 6, "raman_active": true, "kinetic_energy": "O 75%, Nb 16%"}, {"frequency_cm-1": 300, "symmetry": "E (⊥ c)", "relative_intensity": 3, "raman_active": true, "kinetic_energy": "O 75%, Fe 15%"}, {"frequency_cm-1": 305, "symmetry": "A2 (∥ c)", "relative_intensity": 25, "raman_active": false, "kinetic_energy": "Nb 39%, Fe 28%, O 28%"}, {"frequency_cm-1": 324, "symmetry": "E (⊥ c)", "relative_intensity": 7, "raman_active": true, "kinetic_energy": "O 81%"}, {"frequency_cm-1": 344, "symmetry": "A1", "relative_intensity": null, "raman_active": true, "kinetic_energy": "O 53%, Fe 43%"}, {"frequency_cm-1": 423, "symmetry": "E (⊥ c)", "relative_intensity": 98, "raman_active": true, "kinetic_energy": "O 85%", "motion": "bends SiO₄ groups"}, {"frequency_cm-1": 439, "symmetry": "E (⊥ c)", "relative_intensity": 0, "raman_active": true, "kinetic_energy": "O 91%", "motion": "bends SiO₄ groups"}, {"frequency_cm-1": 470, "symmetry": "E (⊥ c)", "relative_intensity": 3, "raman_active": true, "kinetic_energy": "O 89%"}, {"frequency_cm-1": 499, "symmetry": "A2 (∥ c)", "relative_intensity": 84, "raman_active": false, "kinetic_energy": "O 93%", "motion": "stretches Nb–O"}, {"frequency_cm-1": 506, "symmetry": "E (⊥ c)", "relative_intensity": 49, "raman_active": true, "kinetic_energy": "O 77%"}, {"frequency_cm-1": 536, "symmetry": "E (⊥ c)", "relative_intensity": 0, "raman_active": true, "kinetic_energy": "O 59%, Si 29%", "motion": "bends SiO₄ groups"}, {"frequency_cm-1": 543, "symmetry": "A2 (∥ c)", "relative_intensity": 61, "raman_active": false, "kinetic_energy": "O 67%, Fe 31%", "motion": "stretches Fe–O"}, {"frequency_cm-1": 551, "symmetry": "A1", "relative_intensity": null, "raman_active": true, "kinetic_energy": "O 96%"}, {"frequency_cm-1": 579, "symmetry": "E (⊥ c)", "relative_intensity": 0, "raman_active": true, "kinetic_energy": "O 77%"}, {"frequency_cm-1": 588, "symmetry": "A2 (∥ c)", "relative_intensity": 18, "raman_active": false, "kinetic_energy": "O 76%, Si 15%", "motion": "bends SiO₄ groups"}, {"frequency_cm-1": 592, "symmetry": "A1", "relative_intensity": null, "raman_active": true, "kinetic_energy": "O 80%, Si 17%", "motion": "bends SiO₄ groups"}, {"frequency_cm-1": 609, "symmetry": "E (⊥ c)", "relative_intensity": 72, "raman_active": true, "kinetic_energy": "O 82%", "motion": "stretches Fe–O"}, {"frequency_cm-1": 641, "symmetry": "E (⊥ c)", "relative_intensity": 2, "raman_active": true, "kinetic_energy": "O 88%", "motion": "stretches Fe–O"}, {"frequency_cm-1": 768, "symmetry": "A1", "relative_intensity": null, "raman_active": true, "kinetic_energy": "O 98%", "motion": "stretches Nb–O and Fe–O"}, {"frequency_cm-1": 845, "symmetry": "E (⊥ c)", "relative_intensity": 100, "raman_active": true, "kinetic_energy": "O 62%, Si 38%", "motion": "stretches Si–O antisymmetrically"}, {"frequency_cm-1": 873, "symmetry": "A2 (∥ c)", "relative_intensity": 3, "raman_active": false, "kinetic_energy": "O 98%", "motion": "stretches Si–O symmetrically"}, {"frequency_cm-1": 878, "symmetry": "A1", "relative_intensity": null, "raman_active": true, "kinetic_energy": "O 98%", "motion": "stretches Si–O symmetrically"}, {"frequency_cm-1": 902, "symmetry": "E (⊥ c)", "relative_intensity": 50, "raman_active": true, "kinetic_energy": "O 65%, Si 34%", "motion": "stretches Si–O antisymmetrically"}, {"frequency_cm-1": 979, "symmetry": "A2 (∥ c)", "relative_intensity": 39, "raman_active": false, "kinetic_energy": "O 55%, Si 45%", "motion": "stretches Si–O antisymmetrically"}, {"frequency_cm-1": 986, "symmetry": "A1", "relative_intensity": null, "raman_active": true, "kinetic_energy": "O 56%, Si 44%", "motion": "stretches Si–O antisymmetrically"}]}, "ground_state": {"method": "r²SCAN+U", "program": "dft", "energy_above_hull_meV_per_atom": 13, "magnetic_order": "ferrimagnetic", "kind_of_order_is_decided_in_this_method": false}, "notes_on_the_results": {"notes": ["The field's k-mesh was a little too coarse. So HSE06's response is corrected by half of the change that PBEsol+U shows from that mesh to a converged one, since HSE06's electronic permittivity changed by about that share in our tests. Uncorrected, the mean electronic permittivity is 3.55. In our tests HSE06's electronic permittivity was 5% below the measured one in MnO, and 7 to 25% below PBEsol+U's in four oxides.", "The second strongest line, at 423 cm⁻¹, is 98% as strong as the strongest, so a small error could make them change places.", "The Born charges, as means over directions and each element's atoms, are 2.59 for Sr, 3.16 for Fe, 6.34 for Nb, 3.40 for Si and −2.17 for O.", "The polar mode at 43 cm⁻¹ is so soft that a small error in the forces would move it far.", "The remaining notes are on the crystal's structure and ground state.", "The magnetic order is undecided, since most of the net moment is that of Fe spins, alone or in chains or layers, on which the other spins' couplings largely cancel, and no order was obtained that differs only in that these alternate.", "A non-collinear magnetic order, of which none was calculated, is likely to be lower.", "In its magnetic order, a distortion shifts atoms by up to 0.02 Å, which is averaged out in the structure that is given."]}, "run_times": {"this_property": ["r²SCAN+U finite-difference Γ-point phonons with their ground state (23 atoms, 32 k-points, spin-polarised): 26 min on 16 vCPUs (AMD EPYC).", "r²SCAN+U single point with Berry-phase polarisation, 70 runs (23 atoms, 45 k-points, spin-polarised): 70 s to 3.5 min each on 16 vCPUs, summing to 1.8 h.", "HSE06 single point (23 atoms, 9 k-points, spin-polarised): 31 s on 16 vCPUs (AMD EPYC).", "HSE06 DFPT permittivity and Born charges with their ground state (23 atoms, 9 k-points, spin-polarised): 13 min on 16 vCPUs (AMD EPYC).", "PBEsol+U single point (23 atoms, 32 k-points, spin-polarised): 29 s on 4 vCPUs (AMD EPYC).", "PBEsol+U single point (23 atoms, 120 k-points, spin-polarised): 24 s on 16 vCPUs (AMD EPYC).", "PBEsol+U single point with band energies, 2 runs (23 atoms, 120 k-points, spin-polarised): 32 s (bands at 41 k-points) and 58 s (bands at 89 k-points) on 16 vCPUs (AMD EPYC).", "PBEsol+U DFPT permittivity and Born charges with their ground state (23 atoms, 9 k-points, spin-polarised): 51 s on 16 vCPUs (AMD EPYC).", "PBEsol+U DFPT permittivity and Born charges with their ground state (23 atoms, 48 k-points, 360-point k-mesh for the field's response in a reduced basis, spin-polarised): 7.8 min on 32 vCPUs (AMD EPYC).", "Together these used 45 vCPU-hours."]}}